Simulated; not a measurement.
{"formula": "Cr2Ni9Cu", "space_group": "P4/mmm", "property": "magnetocrystalline anisotropy and orbital moments", "method": {"name": "r²SCAN with spin–orbit coupling, in the projected form, by second variation, summed by tetrahedra", "program": "dft", "known_error": "On 20 ferromagnetic metals in our tests, given their measured structures and orders, it had the measured easy direction for 16 and the anisotropy constant within a factor of two for 10, but another order can reverse its sign. r²SCAN has no unique form for spins that can tilt. On 60 random magnets with small cells, in the DFT code but with smearing, older PAW data and coarser k-meshes, the spin–orbit part in its multicollinear form, which we trust less, differed from the projected form's by a median of 21%, and had the other sign for 6. In the projected form, second variation came within 10% of self-consistent runs for 56 of the 58 of those that had both."}, "notes": ["The anisotropy field is 2K/M, the magnetic hardness is √(K/μ₀M²), and the bound on the energy product is for a coercivity as large as that field.", "The anisotropy is for 0 K, and includes the dipolar energy. We haven't tested the orbital moments against measurements.", "The remaining notes are on the crystal's structure and ground state.", "r²SCAN puts the magnetic metals Cr, Fe and Co too low in energy beside many of their compounds, so one that has been made can seem unstable, most of all where that element is among its competing phases.", "r²SCAN can give a metal moments that are too large, or that the real one lacks, and can choose the wrong order."], "caution": "The crystal's structure or ground state is in some doubt; see the notes after the results.", "structure": {"cell": {"a": 3.522, "c": 10.567}, "sites": [["Cr", "2g", 0, 0, 0.3313], ["Ni", "1c", 0.5, 0.5, 0], ["Ni", "2e", 0, 0.5, 0.5], ["Ni", "2h", 0.5, 0.5, 0.3322], ["Ni", "4i", 0, 0.5, 0.1649], ["Cu", "1a", 0, 0, 0]], "relaxed_in": "r²SCAN", "starting_structure": "a calculated one from the Alexandria database"}, "values": {"anisotropy_constant_MJ_per_m3": 0.25, "anisotropy_energy_meV_per_magnetic_atom": 0.068, "easy_axis": "c", "direction_is_clear_of_the_k_point_error": true, "anisotropy_field_T": 2.1, "magnetic_hardness_parameter": 1.85, "bound_on_the_energy_product_kJ_per_m3": 18, "spin_magnetisation_T": 0.3, "orbital_moments_μB": {"spins along c": {"Cr": 0.005, "Ni1": 0.046, "Ni2": 0.014, "Ni3": 0.019, "Ni4": 0.033, "Cu": 0.004}, "spins along a": {"Cr": 0.006, "Ni1": 0.051, "Ni2": 0.015, "Ni3": 0.021, "Ni4": 0.031, "Cu": 0.003}}}, "ground_state": {"method": "r²SCAN", "program": "dft", "energy_above_hull_meV_per_atom": 34, "magnetic_order": "ferrimagnetic"}, "notes_on_the_results": {"notes": ["In the calculated order, spins are opposed in all of the Cr–Cr pairs at 3.52 Å and in none of the Ni1–Ni1 pairs at 3.52 Å. An element's sites are numbered as they come in the structure. The real crystal's pattern can be another.", "Spin–orbit coupling is added to the collinear state by second variation. In r²SCAN the spin moments within atomic spheres are Cr ±2.62, Ni1 0.63, Ni2 0.26, Ni3 0.34, Ni4 0.48, Cu 0.04 μB. The magnetic atoms are taken to be those of Cr and Ni1.", "The easy axis is c. Spins at right angles to it, along a, cost 0.068 meV per magnetic atom more, so K = 0.249 MJ/m³, to within about 0.070 from the k-points and how they are summed.", "In meV per magnetic atom, the energy along a less that along c is made of +0.0242 from spin–orbit coupling in second variation with smearing, +0.0382 from removing the smearing and +0.0053 from the dipolar fields between the atoms (without a sample's shape). Half the change in each element's spin–orbit energy is Cr −0.0082, Ni +0.0299, Cu +0.0032. That splits what two elements cause together equally between them, and would add up to the first part if second order were exact. The shares leave out what removing the smearing adds, so they are at best a rough guide to which element causes the anisotropy.", "Orbital moments are means over a site's atoms, projected on orthogonalised (Löwdin) atomic orbitals, in second variation, and positive where parallel to the atom's spin.", "The dipolar part is summed over the spin density of the run without spin–orbit coupling. It leaves out each atom's field on itself, taking an atom to be all the points that lie nearest to it.", "In its projected form, r²SCAN sees the spin density only along the direction that is being tested, so a tilt of the spins away from that direction has no exchange field.", "The finest k-mesh has 3,888 points. The directions' energies are summed on it by tetrahedra, which have no smearing but converge more slowly with the k-mesh. The density, the spin and orbital moments and the elements' shares have a Gaussian smearing of 0.1 eV. The PAW data and the cutoff, of 528 eV, are the defaults of the DFT code.", "The remaining notes are on the crystal's structure and ground state.", "In its magnetic order, a distortion shifts atoms by up to 0.02 Å, which is averaged out in the structure that is given."]}, "run_times": {"this_property": ["r²SCAN single point (24 atoms, 144 k-points, spin-polarised): 2.2 min on 8 vCPUs (Intel Xeon).", "NumPy and SciPy, dipolar sum over the spin density: 24 s on 8 vCPUs (Intel Xeon).", "r²SCAN single point with force-theorem magnetic anisotropy, continued from the converged state, 2 runs (24 atoms, 144 k-points, spin-polarised): 18 min (3,888-point k-mesh for the non-self-consistent bands) and 19 min (1,152-point k-mesh for the non-self-consistent bands) on 8 vCPUs (Intel Xeon).", "Together these used 5.3 vCPU-hours."]}}